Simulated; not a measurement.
{"what": "The least recoil energy that knocks HfCl₃ off a surface, as in sputtering and in the ion step of plasma atomic layer etching", "surface": "bare amorphous HfO₂, then modified (added HCl: 6 in the cell, or 5.0 per nm²)", "kick": "It's given to the group HfCl₃, led by its Hf, with ligands that it shared with its neighbours, along the outward normal. All its atoms get the same velocity, whereas a real collision usually hits one. Of a recoil of the Hf alone, only 63% would be the motion of the group as a whole, so its threshold could be quite different.", "series": "Other records change the material, its ending, the modifier, its coverage, the kicked atoms or the angle.", "method": "Born–Oppenheimer molecular dynamics in plane-wave PAW DFT, with r²SCAN in VASP, a cutoff of 400 eV and no dipole correction. It has Γ alone, Gaussian smearing of 0.08 eV, whose free energy it follows, and the PAW files Cl, H, Hf_pv and O.", "search": "The kicked atoms are given one common velocity, and the rest start still, at 0 K. Velocity Verlet moves them on VASP's forces, with no thermostat and a time step that keeps each move under about 0.1 Å. As bonds stretch, the electrons are solved again from spin-polarised starts, and a lower state is taken. A trial near the threshold then goes back to about where that state became the lower. The energy that it still gains is added to the outward motion of the kicked atoms and their ligands. A trial ends once the leading atom has turned back, or has come clear, with whatever it carries, by 2.5 Å more than the covalent radii's sum and at least 4 Å, or by 0.8 Å less once it's over the whole slab and pulled by under 0.2 eV/Å. One that does neither in 1.6 ps or 700 steps, or that nears the slab's next image, counts as not leaving. One that is clear counts as leaving if it has energy to spare. That is its kinetic energy along the normal, less the binding that remains and the numerical drift of the total energy, of which a hot molecule, or one with atoms that weren't kicked, is charged only its rise's share. The binding comes from the slab and the fragment calculated apart, each neutral and as it stands. Kicks are tried until one that takes it off and one that doesn't lie within 6%. That assumes that a stronger kick never does less, which can fail where the atom runs into others or can take them with it. Where that seemed likely, a weaker kick was tried too.", "limits": "This is one site and one direction, and counts only the first flight. What leaves is taken to be neutral, and the electrons stay in their lowest state that was found. Their total spin is free to change, which a real flight may be too quick for, and would then cost more. There are no vibrations, which would spread the threshold, and no spin–orbit coupling, which would lower it for a heavy open-shell atom. It isn't the ion energy at which sputtering begins, since an ion passes on only part of its energy, and that has to be turned outwards.", "check_against_measurements": "Three thresholds in r²SCAN were checked against electron-beam damage. A threshold's largest part is the energy to free an atom, which was checked by 24 elements' cohesive energies, without zero-point or spin–orbit terms. In r²SCAN those are a mean of 0.36 eV (6%) off, and the differences between elements 0.51 eV (25%), of which 94% have the right sign. The three thresholds meet the marks that were set beforehand, and those differences miss theirs, of 20%. Neither check has a surface of this sort, so it's unchecked.", "slab": "Hf₂₈Cl₆H₁₂O₅₉, over 119 Å². The slab was cut from a glass that the learned potential PET-MAD-S 1.6 quenched from the melt, and that r²SCAN+rVV10 relaxed to zero stress. Its lower part is held, and carries three split water molecules. That potential placed the water, and annealed the slab, and r²SCAN+rVV10 then chose among several forms. Of the surface before its modification: This is one patch of 1.2 nm² of one glass, whose sites differ from each other and from other patches'. The modified layer is the lowest, in r²SCAN+rVV10 in our DFT code, of those that learned potentials proposed after 9,818 trial structures. A plasma leaves a layer that is less ordered, and often thicker. Its lattice is r²SCAN+rVV10's, from our DFT code. Its free atoms were relaxed in r²SCAN in VASP, to a largest force of 0.02 eV/Å.", "threshold_in_r²SCAN": {"eV": 11.5, "between_eV": [11.29, 11.77], "found": "as the middle of those two kicks, to within 2.1%", "the_Hf_leaves_just_above_it_as": "HfCl₃(OH)", "note": "After a kick of 11.29 eV, HfCl₃O turns back, with any bonds to the slab stretched far or broken. It then still has 0.6 eV of sideways motion, and wasn't followed further, so it might bounce off, and a kick under this threshold remove it in the end."}, "the_kicked_atoms": {"about": "In r²SCAN, before the kick. Bonds are judged by distance, up to 1.25 times the covalent radii's sum, but none is counted between a compound's cations, and only one for an H on a non-metal. Bader's charges scatter by about 0.1 e between like atoms.", "kicked_mass_Da": 284.8, "depth_of_the_Hf_under_the_highest_atom_Å": 2.27, "bonds_to_the_rest_Å": {"Hf–O": [1.92, 2.06, 2.26], "Cl–Hf": [2.51, 2.77]}, "bonds_within_the_group_Å": {"Hf–Cl": [2.37, 2.49, 2.77]}, "Bader_charges_e": {"the_kicked_Hf": 2.53, "the_whole_group": 0.54, "mean_of_the_atoms_that_hold_it": {"Hf": 2.6, "O": -1.31}}, "the_slab's_gap_on_these_k_points_eV": 4.29}, "frozen_removal_energy": {"about": "The energy to take the kicked atoms far away with every atom frozen, theirs and the slab's, as single points on the r²SCAN structure. The slab and the free atoms are each neutral, and each the lowest that a few starting spins led to. The other methods start from r²SCAN's electronic states, and only rVV10 has long-range dispersion. Nothing relaxes, so it's more than a desorption energy.", "eV": {"r²SCAN": 12.99, "r²SCAN+rVV10": 13.58, "PBEsol": 12.81, "RPBE": 10.63, "HSE06": 12.64}, "the_methods": "agree that it costs energy", "spread_eV": 2.95, "spread_%_of_r²SCAN's": 22.7, "moments_in_r²SCAN_μB": {"free HfCl₃": 1, "the slab that is left": 1.0}}, "trials_in_r²SCAN": [{"kick_eV": 11.29, "outcome": "the Hf turned back, while still moving fast sideways", "after_fs": 786, "steps_calculated": 531, "highest_rise_of_the_group's_centre_Å": 5.41, "drift_of_the_total_energy_%_of_the_kick": 11.5}, {"kick_eV": 11.77, "outcome": "HfCl₃(OH) leaves", "after_fs": 347, "steps_calculated": 277, "highest_rise_of_the_group's_centre_Å": 4.59, "binding_that_remains_eV": 0.12, "spare_eV": 1.07, "drift_of_the_total_energy_%_of_the_kick": 7.1}, {"kick_eV": 12.27, "outcome": "HfCl₃(OH) leaves", "after_fs": 322, "steps_calculated": 297, "highest_rise_of_the_group's_centre_Å": 4.8, "kinetic_energy_along_the_normal_eV": 2.23, "binding_that_remains_eV": 0.12, "spare_eV": 1.92, "drift_of_the_total_energy_%_of_the_kick": 8.2}, {"kick_eV": 18.49, "outcome": "HfCl₃(OH) leaves", "after_fs": 217, "steps_calculated": 192, "highest_rise_of_the_group's_centre_Å": 5.24, "kinetic_energy_along_the_normal_eV": 7.23, "binding_that_remains_eV": 0.07, "spare_eV": 6.97, "drift_of_the_total_energy_%_of_the_kick": 3.5}], "the_slowest_flight_that_left": {"about": "In r²SCAN, after the kick of 11.77 eV. The rise, the kinetic energy and the pull are along the normal, for the centre of mass of the kicked atoms with any ligands that hung on them, less any that have broken away. Their moment is that within the PAW spheres, which hold only part of it.", "columns": ["fs", "rise_Å", "kinetic_energy_eV", "the_cell's_potential_energy_eV", "pull_back_eV_per_Å", "moment_μB"], "rows": [[19.3, 0.53, 9.66, 1.66, 6.06, 0.0], [40.3, 1.02, 6.64, 3.74, 5.87, 0.0], [66.97, 1.52, 4.25, 5.39, 3.7, 0.0], [98.47, 2.0, 2.99, 6.34, 0.55, 0.0], [137.47, 2.51, 1.89, 7.33, 2.09, 0.0], [183.97, 3.01, 1.36, 6.79, 0.02, 0.0], [231.97, 3.51, 1.73, 7.71, -1.58, 0.0], [280.81, 4.01, 1.46, 7.72, 0.88, 0.0], [336.7, 4.5, 1.09, 7.23, 0.22, 0.0]], "hardest_pull_eV_per_Å": 6.26, "at_a_rise_of_Å": 0.75, "as_HfCl₃(OH)_comes_clear": {"angle_from_the_normal_deg": 23, "kinetic_energy_of_its_sideways_motion_eV": 0.24, "kinetic_energy_of_its_rotation_and_vibration_eV": 1.19, "kinetic_energy_of_the_slab_eV": 2.64, "largest_move_of_an_atom_of_the_slab_Å": 3.01}}, "tests_of_the_method": {"The frozen removal energy in r²SCAN on a shifted 2×2 mesh": {"eV": 13.0, "difference_eV": 0.01, "difference_%": 0.1}}, "structure": {"about": "In Å, with atoms counted from 0.", "cell": [[11.045, 0.0, 0.0], [-0.301, 10.819, 0.0], [0.0, 0.0, 27.5]], "symbols": ["O", "O", "O", "Hf", "Hf", "O", "O", "O", "Hf", "O", "Hf", "Hf", "O", "O", "O", "O", "O", "Hf", "O", "Hf", "Hf", "O", "O", "O", "O", "O", "O", "Hf", "O", "O", "Hf", "O", "Hf", "Hf", "O", "Hf", "O", "O", "O", "Hf", "O", "H", "H", "O", "H", "H", "O", "H", "H", "O", "Hf", "O", "O", "O", "O", "O", "Hf", "Hf", "O", "O", "Hf", "O", "O", "Hf", "O", "O", "O", "O", "Hf", "O", "Hf", "O", "Hf", "O", "O", "O", "O", "Hf", "O", "Hf", "O", "Hf", "Hf", "O", "O", "O", "O", "Hf", "O", "O", "O", "O", "Hf", "H", "H", "Cl", "H", "Cl", "Cl", "Cl", "Cl", "Cl", "H", "H", "H"], "positions": [[4.261, 1.958, 4.916], [9.528, 8.735, 4.066], [10.165, 4.413, 4.75], [1.026, 4.792, 4.981], [-0.088, 9.996, 4.558], [4.146, 7.474, 2.655], [6.901, 8.256, 4.61], [1.971, 3.436, 3.627], [3.057, 7.979, 4.209], [5.046, 4.194, 6.951], [2.333, 1.742, 4.914], [5.618, 2.347, 6.356], [9.872, 0.572, 5.287], [7.57, 2.533, 5.751], [1.544, 9.102, 3.87], [0.983, 5.385, 6.872], [2.018, 6.307, 4.3], [8.725, 8.243, 5.782], [9.403, 6.454, 6.39], [8.717, 4.309, 6.109], [5.617, 9.168, 6.042], [10.53, 9.066, 6.431], [4.279, 2.08, 8.061], [5.564, 0.263, 6.567], [1.72, 0.124, 5.932], [3.958, 7.954, 6.117], [6.887, 7.56, 6.973], [8.797, 1.012, 6.78], [7.66, 9.826, 6.836], [9.74, 2.813, 7.216], [-0.152, 6.857, 7.828], [7.726, 4.499, 7.956], [0.732, 10.249, 7.7], [0.517, 3.438, 7.92], [1.548, 3.061, 6.13], [6.206, 5.764, 7.69], [1.466, 8.172, 7.661], [6.846, 1.814, 8.203], [5.192, 9.052, 8.168], [3.387, 7.977, 8.179], [6.962, 5.309, 5.578], [6.879, 6.044, 4.958], [6.892, 8.544, 3.691], [1.034, 0.885, 3.479], [0.503, 1.544, 3.021], [2.618, 3.776, 3.006], [4.565, 9.685, 4.312], [4.377, 10.627, 4.22], [3.936, 6.808, 2.0], [4.175, 6.167, 8.356], [4.052, 3.938, 8.819], [9.39, 8.095, 8.75], [9.996, 0.179, 8.228], [10.335, 5.06, 8.656], [5.796, 4.385, 9.561], [2.762, 10.173, 8.558], [5.284, 0.353, 8.636], [7.341, 8.718, 8.767], [0.991, 1.5, 8.363], [3.865, 2.815, 10.688], [7.428, 3.217, 9.613], [-0.025, 3.129, 10.274], [0.404, 6.898, 9.993], [5.1, 9.067, 13.179], [6.819, 6.85, 9.436], [0.435, 9.852, 9.721], [4.394, 0.231, 10.47], [6.708, 10.476, 9.565], [10.742, 1.057, 9.973], [8.297, 4.736, 10.763], [10.258, 5.127, 10.63], [8.829, 1.76, 10.195], [2.275, 10.176, 10.594], [2.062, 4.024, 9.18], [6.481, 1.991, 11.034], [7.93, 8.7, 10.824], [2.959, 8.12, 10.28], [10.007, 8.574, 10.665], [5.43, 7.785, 11.606], [7.361, 6.643, 11.35], [5.754, 2.056, 13.87], [7.61, 11.106, 11.292], [4.818, 1.546, 11.941], [1.604, 1.167, 11.042], [9.591, 10.493, 11.274], [6.2, -0.183, 12.425], [0.883, 5.013, 11.815], [1.934, 3.272, 11.107], [9.416, 6.815, 11.586], [3.324, 5.32, 11.132], [3.285, 10.311, 12.651], [0.837, 8.609, 11.962], [1.936, 6.752, 11.394], [4.733, 7.671, 10.934], [2.726, 10.382, 13.441], [2.88, 2.701, 13.43], [0.783, 8.8, 12.909], [7.284, 8.013, 13.761], [4.722, 9.601, 15.453], [3.001, 7.303, 13.603], [6.054, 5.058, 12.778], [8.618, 1.39, 13.462], [4.195, 5.235, 11.573], [6.734, 1.834, 13.883], [5.663, 2.975, 14.17]], "held_atoms": [0, 1, 2, 3, 4, 5, 6, 7, 8, 9, 10, 11, 12, 13, 14, 15, 16, 17, 18, 19, 20, 21, 22, 23, 24, 25, 26, 27, 28, 29, 30, 31, 32, 33, 34, 35, 36, 37, 38, 39, 40, 41, 42, 43, 44, 45, 46, 47, 48], "kicked_atoms": [63, 98, 97, 99], "direction_of_the_kick": [0, 0, 1], "moves_of_over_0.2_Å_by_the_end_of_the_trial_at_11.77_eV": {"O 59": [-0.03, 0.15, -0.21], "Hf 63": [0.41, 0.97, 4.8], "O 64": [-0.24, 0.14, 0.0], "O 66": [0.18, -0.12, 0.18], "O 78": [1.48, -0.11, 1.21], "O 80": [-0.33, -0.8, -0.28], "Hf 81": [0.09, -0.14, -0.14], "O 85": [1.39, 0.14, 5.05], "O 88": [-0.12, 0.02, -0.21], "O 89": [-0.19, 0.0, 0.43], "O 90": [-0.93, -0.5, 0.01], "O 91": [-0.33, -0.57, 0.17], "H 93": [1.53, -0.08, 2.59], "H 94": [-0.83, 0.05, -0.2], "Cl 95": [-0.15, 0.23, -0.11], "H 96": [0.24, -0.09, -0.25], "Cl 97": [-1.21, 0.71, 6.03], "Cl 98": [-0.81, 2.03, 3.37], "Cl 99": [1.11, 1.16, 3.26], "Cl 100": [-0.08, -0.19, -0.12], "Cl 101": [-0.46, -1.45, 0.11], "H 102": [-0.11, -0.02, 0.21], "H 103": [1.26, -1.59, 2.88], "H 104": [0.46, -2.26, -0.16]}}, "run_times": ["r²SCAN relaxation in VASP (105 atoms): 784 s on 32 vCPUs (AMD EPYC).", "single point in VASP (r²SCAN), 7 runs (99 to 105 atoms): 106 to 607 s each on 32 vCPUs (AMD EPYC, Intel Xeon).", "single points of a free atom or molecule in VASP, in several spin states (r²SCAN), 4 runs (4 to 6 atoms): 189 to 653 s each on 16 vCPUs (AMD EPYC, Intel Xeon).", "a leg of a r²SCAN trajectory in VASP, 13 runs (105 atoms): 1,162 to 4,738 s each on 32 vCPUs (AMD EPYC, Intel Xeon).", "single points in VASP (r²SCAN, r²SCAN+rVV10, PBEsol, RPBE), 2 runs (101 to 105 atoms): 221 to 358 s each on 32 vCPUs (AMD EPYC).", "single points of a free atom or molecule in VASP, in several spin states (r²SCAN, r²SCAN+rVV10, PBEsol, RPBE) (4 atoms): 554 s on 16 vCPUs (AMD EPYC).", "r²SCAN single point in VASP, with Bader's charges by critic2 (105 atoms): 148 s on 32 vCPUs (Intel Xeon).", "single points in VASP (r²SCAN, HSE06), 2 runs (101 to 105 atoms): 924 to 1,627 s each on 32 vCPUs (Intel Xeon).", "single points of a free atom or molecule in VASP, in several spin states (r²SCAN, HSE06) (4 atoms): 361 s on 16 vCPUs (AMD EPYC)."]}